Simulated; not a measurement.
{"formula": "CsCo(SO4)2", "space_group": "P-1", "property": "band gap and magnetic moments under pressure", "method": {"name": "r²SCAN+U (U = 2.3 eV on Co), from cells of slightly less and more volume with the shape and atoms relaxed, at 0 K", "program": "dft", "known_error": "In our tests of r²SCAN on nine mostly stiff crystals without moments, the gap's dE/d ln V was on average 1.0 eV from the measured one and its dE/dP 7 meV per GPa, though a soft crystal's error per GPa can be many times that, and those tests say nothing of a magnet's slopes."}, "notes": ["The remaining notes are on the crystal's structure and ground state.", "In our tests on oxides, the gap in r²SCAN with a U missed measured ones by 0.5 eV on average, and was about as often too wide as too narrow.", "r²SCAN+U can choose the wrong magnetic order, or give one to a crystal that really has none.", "With a U, an order of the d orbitals can distort a crystal far more than it really does."], "caution": "Some of these results are doubtful; see the notes after them.", "values": {"gap_slope_with_pressure_meV_per_GPa": -4.7, "gap_slope_with_log_volume_eV": 0.14, "least_direct_gap_slope_with_log_volume_eV": 0.16, "log_moment_slope_with_log_volume": -0.02, "hydrostatic_bulk_modulus_GPa": 29.2}, "structure": {"cell": {"a": 4.829, "b": 4.846, "c": 8.874, "alpha": 88.99, "beta": 88.99, "gamma": 60.88}, "sites": [["Cs", "1a", 0, 0, 0], ["Co", "1b", 0, 0, 0.5], ["S", "2i", 0.3297, 0.3412, 0.3118], ["O", "2i", 0.063, 0.6454, 0.3637], ["O", "2i", 0.2818, 0.0748, 0.3713], ["O", "2i", 0.3331, 0.3325, 0.1479], ["O", "2i", 0.366, 0.7009, 0.6324]], "relaxed_in": "r²SCAN+U (U = 2.3 eV on Co)", "starting_structure": "a calculated one, made by putting other elements into a structure from the Materials Project or the Crystallography Open Database and relaxing it with the learned potential PET-OMat"}, "ground_state": {"method": "r²SCAN+U", "program": "dft", "energy_above_hull_meV_per_atom": 3, "band_gap_eV": 1.44, "magnetic_order": "antiferromagnetic", "kind_of_order_is_decided_in_this_method": false}, "notes_on_the_results": {"notes": ["With 2% less and more volume (steps of 0.02 in ln V), and the shape and atoms relaxed, in the same magnetic order, the pressure changes by +0.61 and −0.55 GPa, which is a bulk modulus of 29.2 GPa. Each 1% of volume changes a by 0.24%, b by 0.21% and c by 0.53%, and the angles too.", "The r²SCAN+U gap changes by −6 meV when squeezed and by −1 meV when stretched, so dE/d ln V is 0.14 eV and dE/dP is −4.7 meV per GPa. The two sides differ, so that slope is rough.", "The least direct gap changes by −3 meV when squeezed and by +3 meV when stretched, so its dE/d ln V is 0.16 eV and its dE/dP is −5.5 meV per GPa.", "The integral of the spin density's size, which is 0.33 μB per atom, changes by +0.03% when squeezed and by −0.04% when stretched, so d ln m/d ln V is −0.02.", "A slope of under 1 eV in the volume is within the method's error, so even its sign is unsure.", "The remaining notes are on the crystal's structure and ground state.", "The crystal's relaxation began in space group P-3 with 12 atoms in the primitive cell, and didn't keep that symmetry."]}, "run_times": {"this_property": ["r²SCAN+U relaxation in a fixed cell, 9 runs (24 atoms, 128 k-points, spin-polarised): from 65 s (6 steps) to 3.4 min (7 steps) on 16 vCPUs, summing to 18 min.", "r²SCAN+U single point with band energies, 3 runs (24 atoms, 128 k-points, bands at 76 k-points, spin-polarised): 27 s to 1.8 min each on 16 vCPUs, summing to 3.6 min.", "Together these used 5.6 vCPU-hours."]}}